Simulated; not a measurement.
{"step": "CH3CHCH2* → CH2CHCH2* + H*", "face": "Mo(111)", "about": "Part of a network of reactions for the thermal atomic layer deposition of Mo on itself. The slab was cut from the crystal at rev-vdW-DF2's lattice (a = 3.149 Å), and is 9.7 Å thick, with its lowest 50% of atoms held. In rev-vdW-DF2 its surface energy is 8% above that of the lowest face that was tried, (110). In rev-vdW-DF2's tests of this slab with Cl, CO and an adatom, a finer k-mesh than the energies' moved an energy of adsorption by up to 0.03 eV (1.5%), a wider cell (where the site was the same) by 0.010 eV (0.6%), and more held layers by 0.06 eV (3.7%), where the percentages are of those energies' mean size.", "method": "Plane-wave PAW DFT in our DFT code. rev-vdW-DF2 made the structures and vibrations, from starts that learned potentials proposed, and r²SCAN+rVV10, optB88-vdW and RPBE are single points on those structures. optB88-vdW is close kin to rev-vdW-DF2, so their agreement shows little, and RPBE has no dispersion, so it binds large fragments too weakly. A star marks what is adsorbed. Each fragment is alone in its cell on a clean face, where a film that grows is crowded and rough. Energies are electronic, with no zero-point energy unless they say so. The slab is Mo84, with its lowest 42 atoms held, in a cell of 1.20 nm² by 27.5 Å, with a dipole correction. Its k-mesh is 2×2 shifted for structures and 3×3 shifted for energies, which are extrapolated from a Gaussian smearing of 0.2 eV. Each energy had a search for lower electronic states. rev-vdW-DF2's also tested for a magnet, and the other methods have spin only where it found one. Wavenumbers are with the slab held still, so by the reduced mass the stretch of a bond to one of its atoms is too low, by up to about half where that atom is much the lighter. Reactants and products are each at their lowest found, and apart, from runs that aren't among those timed here. Free molecules and solids were relaxed in rev-vdW-DF2 too, in cells and meshes of their own, and each method has one cutoff for them and the slab. Atoms count as bonded within 1.22 times the sum of their covalent radii plus 0.1 Å, and hollows of different stacking aren't told apart.", "search": "The learned potential PET-MAD began 18 scans and 40 guesses with the bonds half made, and refined the lowest, which it also tried at 24 other places. Another learned potential climbed from 32 copies of the lowest tops. DFT tried 4 of the lowest paths, and a lower one may exist. Moves between sites and conformers are taken to be faster than the step. One calculator jumped between all these structures, which is the likely cause of any warning on its trajectory's energy.", "known_errors": ["Against 15 barriers of small molecules on Ru, Rh, Ir and NiAl, derived from measurements (three are those of functionals that match molecular beams, one of them RPBE), the mean absolute error was 0.41 eV (46% of the mean size) in rev-vdW-DF2, 0.50 (55%) in r²SCAN+rVV10, 0.35 (39%) in optB88-vdW and 0.16 (18%) in RPBE. On average rev-vdW-DF2 put the 7 from the gas 0.56 eV (77%) too low, the 5 splittings on the surface 0.29 eV (31%) too low and the 3 recombinations 0.28 eV (22%) too high. In rev-vdW-DF2, 29 differences between them of over 0.2 eV (0.87 on average) were 58% off, and 86% had the right sign. So rev-vdW-DF2 missed our pass mark (0.2 eV and 25%, with differences under 50% off and 85% right in sign). RPBE met it. Trends between faces are barely tested. No measured case had a halogen, a precursor or a large ligand, or was on Mo or a silicide.", "A random 162 steps were searched again on PET-MAD alone, about three times as hard and from another seed. In rev-vdW-DF2 its top was over 0.1 eV lower (about 14% of a typical barrier) in 24, and that much higher in 11. Only 10 of the lower ones were converged saddles that lead to the products, and those were at most 0.5 eV lower.", "As a test of the program alone, VASP made r²SCAN+rVV10 single points on the same structures for 1099 steps of smaller fragments without spin. Its barriers differed from our DFT code's by a mean 0.004 eV (0.6% of their mean size), and by at most 0.03."], "outcome": "The top is a saddle that was converged on DFT's forces, with a negative curvature along its mode. DFT relaxations from its two sides gave the structures before and after it. Those could stop at 0.05 eV/Å, so either may be a shelf and no true minimum.", "top_above_the_reactants_eV": {"rev-vdW-DF2": 0.28, "r²SCAN+rVV10": 0.27, "optB88-vdW": 0.33, "RPBE": 0.33, "range": "0.06 eV, 20% of their mean size (0.06 eV without RPBE)"}, "top_above_the_free_molecule_eV": {"rev-vdW-DF2": -1.24, "r²SCAN+rVV10": -1.5, "optB88-vdW": -1.13, "RPBE": -0.21, "range": "1.29 eV, 126% of their mean size (0.37 eV without RPBE)", "signs": "agree"}, "reaction_energy_eV": {"rev-vdW-DF2": -0.27, "r²SCAN+rVV10": -0.35, "optB88-vdW": -0.28, "RPBE": -0.27, "range": "0.08 eV, 27% of their mean size (0.08 eV without RPBE)", "signs": "agree"}, "rates": {"about": "By transition-state theory, at kT/h over the highest in free energy of the top and the two sides, with no tunnelling, diffusion or count of equivalent paths. Where two fragments meet, a constant is per site, and is to be multiplied by both coverages. The adsorbate's atoms vibrate harmonically on a rigid slab, with imaginary modes and those under 50 cm⁻¹ raised to that, which understates the entropy of what is loosely bound.", "°C": [200, 300, 400], "forward": {"rev-vdW-DF2_zero_point_change_to_the_top_eV": -0.13, "rev-vdW-DF2_prefactor_over_the_top_at_300_°C_per_s": "4.1e+12", "log10_rate_constant_per_s": {"rev-vdW-DF2": [10.9, 11.3, 11.5], "r²SCAN+rVV10": [11.0, 11.3, 11.6], "optB88-vdW": [10.4, 10.8, 11.1], "RPBE": [10.4, 10.9, 11.2], "range": [0.6, 0.5, 0.5], "range_without_RPBE": [0.6, 0.5, 0.5]}}, "backward": {"rev-vdW-DF2_zero_point_change_to_the_top_eV": 0.01, "rev-vdW-DF2_prefactor_over_the_top_at_300_°C_per_s": "3.5e+12", "log10_rate_constant_per_s": {"rev-vdW-DF2": [6.6, 7.7, 8.4], "r²SCAN+rVV10": [5.9, 7.1, 7.9], "optB88-vdW": [5.9, 7.1, 7.9], "RPBE": [6.1, 7.2, 8.0], "range": [0.7, 0.6, 0.5], "range_without_RPBE": [0.7, 0.6, 0.5]}}, "from_the_gas": {"about": "Of an ideal gas that is trapped at every collision, and then either leaves or takes this step, on 15 sites a nm².", "collisions_per_site_and_s_at_10_Pa": [12000.0, 11000.0, 10000.0], "log10_chance_per_collision": {"rev-vdW-DF2": [0.0, 0.0, 0.0], "r²SCAN+rVV10": [0.0, 0.0, 0.0], "optB88-vdW": [0.0, 0.0, 0.0], "RPBE": [-1.4, -1.9, -2.3], "range": [1.4, 1.9, 2.3], "range_without_RPBE": [0.0, 0.0, 0.0]}}}, "in_rev-vdW-DF2": {"apart": {"CH3CHCH2*": "C to 2 Mo (×2); H to 1 Mo", "CH2CHCH2*": "C to 1 Mo; C to 2 Mo (×2)", "H*": "H to 2 Mo"}, "along_the_path": {"before": {"eV_against_the_top_on_the_structures_mesh": -0.2, "parting_C6–H8_Å": 1.15, "bonded": "C to 2 Mo (×2); C to 1 Mo; H to 1 Mo"}, "top": {"eV_against_the_top_on_the_structures_mesh": 0.0, "parting_C6–H8_Å": 1.5, "bonded": "C to 2 Mo (×2); C to 1 Mo; H to 1 Mo"}, "after": {"eV_against_the_top_on_the_structures_mesh": -0.57, "parting_C6–H8_Å": 2.69, "bonded": "C to 2 Mo (×2); C to 1 Mo; H to 2 Mo"}}, "at_the_top": {"bonds_to_the_slab_Å": {"C1–Mo(s)": [2.23, 2.47], "C4–Mo(s)": [2.37, 2.52], "C6–Mo(s)": [2.32], "H8–Mo(s)": [1.84]}, "own_bonds_Å": {"C1–H2": 1.1, "C1–H3": 1.13, "C1–C4": 1.49, "C4–H5": 1.1, "C4–C6": 1.46, "C6–H7": 1.1, "C6–H9": 1.1}, "bader_charge_e": -0.85, "bader_charges_e": {"C1": -0.36, "H2": -0.0, "H3": -0.04, "C4": -0.23, "H5": 0.03, "C6": -0.16, "H7": 0.04, "H8": -0.16, "H9": 0.03}, "work_function_eV": {"clean": 4.27, "with_it": 3.92}, "d_band_centre_of_the_bonded_atoms_when_clean_eV": -0.13, "largest_move_of_a_slab_atom_Å": 0.13, "wavenumbers_cm-1": "910i 104 126 184 291 373 399 447 522 570 800 850 898 970 1033 1074 1139 1168 1325 1344 1390 1590 2654 2903 2962 3010 3041", "structure_Å": "C1 0.00 0.00 1.53; H2 0.41 0.95 1.92; H3 -1.00 -0.14 2.03; C4 0.88 -1.17 1.76; H5 1.89 -0.93 2.13; C6 0.37 -2.48 2.17; H7 0.97 -3.01 2.92; H8 0.12 -3.57 1.18; H9 -0.70 -2.51 2.40; Mo(s) 0.55 -0.38 -0.60; Mo(s) -1.98 0.17 0.06; Mo(s) 1.42 -2.80 0.13"}}, "notes": ["No barrier was sought between the gas and its adsorbed state."], "run_times": ["a search for a fragment's poses with the learned potential PET-MAD (93 atoms): 616 s on 16 vCPUs (Intel Xeon).", "a search for a step's saddles with the learned potential PET-MAD (93 atoms): 1,212 s on 16 vCPUs (Intel Xeon).", "rev-vdW-DF2 search for a saddle and its ends in our DFT code, with the learned potential PET-MAD choosing the steps, 2 runs (93 atoms): 670 to 1,881 s each on 16 vCPUs (AMD EPYC, Intel Xeon).", "rev-vdW-DF2 relaxation of a slab in our DFT code (84 atoms): 71 s on 16 vCPUs (Intel Xeon).", "rev-vdW-DF2 single point on a slab in our DFT code, with a search for lower electronic states, 3 runs (84 to 93 atoms): 73 to 595 s each on 16 vCPUs (AMD EPYC, Intel Xeon).", "r²SCAN+rVV10 single point on a slab in our DFT code, with a search for lower electronic states, 2 runs (84 to 93 atoms): 220 to 847 s each on 16 vCPUs (AMD EPYC, Intel Xeon).", "optB88-vdW single point on a slab in our DFT code, with a search for lower electronic states, 2 runs (84 to 93 atoms): 70 to 103 s each on 16 vCPUs (AMD EPYC).", "RPBE single point on a slab in our DFT code, with a search for lower electronic states, 2 runs (84 to 93 atoms): 80 to 302 s each on 16 vCPUs (AMD EPYC, Intel Xeon).", "searches for saddles and their ends with a learned potential, and not DFT (93 atoms): 22 s on one shared H100.", "rev-vdW-DF2 force constants of an adsorbate by finite differences in our DFT code, 2 runs (93 atoms): 616 to 1,253 s each on 16 vCPUs (AMD EPYC, Intel Xeon)."]}